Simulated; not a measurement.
{"series": "Core levels after a step on β-Si₃N₄(10-10) with 4.5 NH₂ and 4.5 NH per nm²: HfL₄ binds at N–H and loses L as HL", "what_changes": "the ligand L", "about": "These values are gathered from the members' own records, and the series may have further members that aren't given here. A pair of members is compared in the methods that have both. The methods disagree on it if two put it in opposite orders, each by more than any stated margin, and it's otherwise too close to tell if one is within that margin. Signs are counted likewise. A percentage is null where the mean size is within the margin. Agreement between methods doesn't show that they're right.", "quantities": [{"quantity": "Hf 4f7/2 binding energy from the clean face's vacuum level, in eV", "methods_and_checks": ["Plane-wave PAW DFT in VASP 6.6.1, as the difference of total energies with and without a core hole, corrected on a surface for the hole's periodic images. Each functional takes the same structure, which r²SCAN+rVV10 in our DFT code relaxed, mostly from a learned potential's proposal. Each element's binding energies are tied to one measured line, so the functionals' agreement on their size shows little, and it's their changes between members that test them. The runs have a frozen core, and on our test molecules r²SCAN's 2p shifts of Al, Si, P and S were on average 6 to 7% larger than all-electron PySCF's, by up to 0.6 eV, and some metals' were off by as large a share or more. A small shift whose initial- and final-state parts nearly cancel can be off by a larger one. A member with unlike atoms of an element gives the sort that its note names. Unless the quantity names an element, that atom can be of another element from one member to the next, as the one that binds comes first. Outside metals each face has its own zero, its vacuum level, so a change of binding energy between faces includes that of their potentials, and spectra wouldn't show it as it stands. Members can differ in their site and coverage, and their own records have the known errors."], "members": [{"member": "Cl", "note": "4f7/2 of Hf in Cl3Hf, bonded to 3 Cl, and to 2 N of the surface; its own record has a doubt; its sort is unchecked against measurements. Its energy was slow to settle, probably as electrons drifted into a level that the hole pulls down, so every functional's value may include some or all of that transfer.", "r²SCAN": 21.16, "HSE06": 21.17, "PBEsol": 20.75}, {"member": "NMe₂", "note": "4f7/2 of Hf in C6H18HfN3, bonded to 3 N, and to 2 N of the surface; its sort is unchecked against measurements", "r²SCAN": 19.27, "HSE06": 19.24, "PBEsol": 18.94}], "agreement": {"margin": 0.1, "all methods": {"on_each_member's_sign": {"agree": 2, "disagree": 0}, "on_each_pair's_order": {"agree": 1, "disagree": 0}}, "HSE06 against r²SCAN": {"on_each_member's_sign": {"agree": 2, "disagree": 0}, "on_each_pair's_order": {"agree": 1, "disagree": 0}, "mean_difference": -0.01, "mean_absolute_difference_as_percent_of_the_mean_size": 0.1, "mean_absolute_difference_in_changes_between_members_as_percent_of_their_mean_size": 2.1}, "PBEsol against r²SCAN": {"on_each_member's_sign": {"agree": 2, "disagree": 0}, "on_each_pair's_order": {"agree": 1, "disagree": 0}, "mean_difference": -0.37, "mean_absolute_difference_as_percent_of_the_mean_size": 1.8, "mean_absolute_difference_in_changes_between_members_as_percent_of_their_mean_size": 4.2}}}, {"quantity": "shift from the substrate's own line, of a surface atom that the species has changed, in eV", "methods_and_checks": ["Plane-wave PAW DFT in VASP 6.6.1, as the difference of total energies with and without a core hole, corrected on a surface for the hole's periodic images. Each functional takes the same structure, which r²SCAN+rVV10 in our DFT code relaxed, mostly from a learned potential's proposal. Each element's binding energies are tied to one measured line, so the functionals' agreement on their size shows little, and it's their changes between members that test them. The runs have a frozen core, and on our test molecules r²SCAN's 2p shifts of Al, Si, P and S were on average 6 to 7% larger than all-electron PySCF's, by up to 0.6 eV, and some metals' were off by as large a share or more. A small shift whose initial- and final-state parts nearly cancel can be off by a larger one. A member with unlike atoms of an element gives the sort that its note names. Unless the quantity names an element, that atom can be of another element from one member to the next, as the one that binds comes first. Outside metals each face has its own zero, its vacuum level, so a change of binding energy between faces includes that of their potentials, and spectra wouldn't show it as it stands. Members can differ in their site and coverage, and their own records have the known errors."], "members": [{"member": "Cl", "note": "1s of surface N bonded to H and Si, and to Hf of the species; its sort is unchecked against measurements", "r²SCAN": -0.28, "HSE06": -0.3, "PBEsol": -0.28}, {"member": "NMe₂", "note": "1s of surface N bonded to H and Si, and to Hf of the species; its sort is unchecked against measurements", "r²SCAN": -0.74, "HSE06": -0.74, "PBEsol": -0.74}], "agreement": {"margin": 0.1, "all methods": {"on_each_member's_sign": {"agree": 2, "disagree": 0}, "on_each_pair's_order": {"agree": 1, "disagree": 0}}, "HSE06 against r²SCAN": {"on_each_member's_sign": {"agree": 2, "disagree": 0}, "on_each_pair's_order": {"agree": 1, "disagree": 0}, "mean_difference": -0.01, "mean_absolute_difference_as_percent_of_the_mean_size": 2.0, "mean_absolute_difference_in_changes_between_members_as_percent_of_their_mean_size": 4.3}, "PBEsol against r²SCAN": {"on_each_member's_sign": {"agree": 2, "disagree": 0}, "on_each_pair's_order": {"agree": 1, "disagree": 0}, "mean_difference": 0.0, "mean_absolute_difference_as_percent_of_the_mean_size": 0.0, "mean_absolute_difference_in_changes_between_members_as_percent_of_their_mean_size": 0.0}}}]}